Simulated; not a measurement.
{"formula": "CaNi2P2", "space_group": "P4/nmm", "property": "relaxed structure and formation energy", "method": {"name": "r²SCAN", "program": "dft", "known_error": "On compounds other than oxides and halides in our tests, it missed measured formation enthalpies by 0.06 eV per atom and volumes by 1.6% on average. Its competing phases and elements may have used any of our builds. Put on one zero, their energies agreed within 0.13 meV per atom in nine of ten, but about one magnetic run in fifty ended in another state."}, "notes": ["A learned potential took the relaxation's first steps, and DFT finished it. No distortion of lower symmetry was looked for, except any that an order of spins or orbitals brings, so the crystal may be unstable against one.", "The hull is built from a list of measured and predicted phases of these elements, in the same method. Most of those were relaxed by a learned potential and then loosely by DFT, which in a few left the potential's cell as it was.", "In our tests the cohesive energies of 22 transition metals missed by 0.4 eV per atom on average, and a compound carries its elements' errors in proportion.", "The states at the Fermi level are averaged over about 0.1 eV.", "A label such as Ni1 counts that element's sites, in the structure's order.", "The formation energy is relative to fcc Ca, ferromagnetic fcc Ni and black P (measured enthalpies usually start from red P or else from white P, which lies higher)."], "values": {"formation_energy_eV_per_atom": -0.874, "energy_above_hull_meV_per_atom": 53, "cohesive_energy_eV_per_atom": 4.51, "band_gap_eV": 0.0, "states_at_fermi_level_per_eV_per_atom": 0.59, "unenhanced_sommerfeld_coefficient_mJ_per_K2_per_mol_of_atoms": 1.38, "density_g_per_cm3": 5.09, "volume_Å3_per_atom": 14.33, "magnetic_order": "none", "dimensions_of_bonding": 3, "is_polar": false, "nearest_neighbours_Å": {"Ni–P": 2.25, "Ca–P": 3.0}, "neighbours": {"Ca": "8 P (4 at 3.00 and 4 at 3.02 Å) [1 more P at 3.53 Å]", "Ni1": "4 P at 2.31 Å and 4 Ni at 2.79 Å [NiP₄ tetrahedron, angles 106 to 117°]", "Ni2": "5 P (4 at 2.25 and 1 at 2.31 Å) [distorted NiP₅ square pyramid]", "P1": "4 Ni at 2.25 Å and 4 Ca at 3.02 Å", "P2": "5 Ni at 2.31 Å and 4 Ca at 3.00 Å"}, "shortest_distances_of_other_pairs_Å": {"Ca–Ni": 3.03, "Ca–Ca": 3.95}, "lowest_mixture_of_other_formulas": [{"formula": "Ca2Ni6P5", "space_group": "I4/mmm", "share_of_atoms": 0.867, "formation_energy_eV_per_atom": -0.823, "structure_is_from": "OQMD"}, {"formula": "CaP", "space_group": "P-62m", "share_of_atoms": 0.133, "formation_energy_eV_per_atom": -1.283, "structure_is_from": "the Materials Project"}], "energy_above_that_mixture_meV_per_atom": 11}, "structure": {"origin_choice": 2, "cell": {"a": 3.945, "c": 9.204}, "sites": [["Ca", "2c", 0.25, 0.25, 0.2521], ["Ni", "2a", 0.75, 0.25, 0], ["Ni", "2c", 0.25, 0.25, 0.618], ["P", "2b", 0.75, 0.25, 0.5], ["P", "2c", 0.25, 0.25, 0.8686]], "relaxed_in": "r²SCAN", "before_relaxation": {"source": "a calculated one from the Alexandria database", "space_group": "P4/nmm", "origin_choice": 2, "cell": {"a": 3.983, "c": 9.228}, "sites": [["Ca", "2c", 0.25, 0.25, 0.2518], ["Ni", "2a", 0.75, 0.25, 0], ["Ni", "2c", 0.25, 0.25, 0.619], ["P", "2b", 0.75, 0.25, 0.5], ["P", "2c", 0.25, 0.25, 0.8683]]}}, "notes_on_the_results": {"notes": ["Through its 8 P, Ca shares faces with 4 Ca and 5 Ni, edges with 4 Ca and 4 Ni, and corners with 4 Ca and 12 Ni. Through its 4 P, Ni1 shares edges with 4 Ca and 4 Ni, and corners with 8 Ca and 8 Ni (Ni–P–Ni 117 to 122°). Through its 5 P, Ni2 shares faces with 5 Ca, edges with 4 Ni, and corners with 4 Ca and 8 Ni (Ni–P–Ni 122°).", "The crystal lies 53 meV per atom above another structure of this formula, one from the Materials Project in space group I4/mmm. That structure has a formation energy of −0.927 eV per atom and 14.1 Å³ per atom, and is listed with 5 atoms in its primitive cell. On its own mesh of k-points, that structure's gap is zero in r²SCAN. The Materials Project or the COD lists a sample in that space group.", "No lower state came from starting with parallel or opposed spins. The first, coarse run had moments, which died in the relaxation."]}, "run_times": {"relaxation_and_ground_state": ["The learned potential PET-OMat, first guess at the structure, which DFT may not use (10 atoms): 7 s on 4 vCPUs (AMD EPYC).", "r²SCAN single point, 7 runs (10 atoms): from 7 s (256 k-points, light settings) to 17 s (256 k-points, spin-polarised, light settings) on 4 vCPUs (AMD EPYC), summing to 84 s.", "r²SCAN single point, 3 runs (20 atoms, 128 k-points, spin-polarised, light settings): 11 to 33 s each on 16 vCPUs (AMD EPYC), summing to 55 s.", "r²SCAN relaxation, 3 runs (10 atoms): from 11 s (600 k-points, 4 steps) to 15 s (256 k-points, spin-polarised, 5 steps) on 16 vCPUs (AMD EPYC), summing to 38 s.", "r²SCAN single point with band energies (10 atoms, 294 k-points, bands at 160 k-points): 7 s on 16 vCPUs (AMD EPYC).", "Together these used 33 vCPU-minutes."]}}